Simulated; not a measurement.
{"formula": "Na2Mg3(SO4)3(OH)2·4H2O", "space_group": "Cmc2_1", "property": "refractive index and optical absorption", "method": {"name": "r²SCAN by independent particles, moved to HSE06's gap, without excitons, local fields, phonons or spin–orbit coupling", "program": "dft", "known_error": "In our tests on 54 crystals with direct gaps over 1.2 eV, it missed the refractive index measured below the gap by 3% on average, while Abbe numbers were about a quarter too high, and absorption near the edge was often only half the measured."}, "notes": ["The onsets share the error of HSE06's gap. In our tests on 19 crystals other than halides to which it gave over 6 eV, HSE06 missed the measured gap, mostly an edge of absorption, by 0.65 eV on average, and was usually too narrow.", "The remaining notes are on the crystal's structure and ground state.", "The gap in r²SCAN is typically 20 to 30% too narrow, by our tests."], "caution": "The crystal's structure or ground state is in some doubt; see the notes after the results.", "structure": {"cell": {"a": 20.384, "b": 7.267, "c": 9.848}, "sites": [["Na", "8b", 0.2826, 0.2183, 0.0443], ["Mg", "4a", 0, 0.2034, 0.2249], ["Mg", "8b", 0.0756, 0.4549, 0.5081], ["H", "4a", 0, 0.1917, 0.4705], ["H", "4a", 0, 0.4606, 0.7185], ["H", "8b", 0.0947, 0.0977, 0.6287], ["H", "8b", 0.1579, 0.1028, 0.9471], ["H", "8b", 0.1003, 0.2608, 0.7261], ["H", "8b", 0.206, -0.0112, 0.859], ["S", "4a", 0, 0.1848, 0.904], ["S", "8b", 0.1545, 0.2976, 0.2334], ["O", "4a", 0, 0.0651, 0.7855], ["O", "4a", 0, 0.076, 0.0302], ["O", "4a", 0, 0.3058, 0.4195], ["O", "4a", 0, 0.4609, 0.1396], ["O", "8b", 0.0594, 0.3044, 0.898], ["O", "8b", 0.1006, 0.1631, 0.2147], ["O", "8b", 0.1073, 0.2265, 0.6315], ["O", "8b", 0.1534, 0.4314, 0.1195], ["O", "8b", 0.1454, 0.3949, 0.3648], ["O", "8b", 0.1986, 0.0353, 0.9507], ["O", "8b", 0.218, 0.2021, 0.2355]], "relaxed_in": "r²SCAN", "starting_structure": "a calculated one from the Materials Project"}, "values": {"refractive_index_at_long_wavelengths": 1.51, "electronic_permittivity": 2.28, "refractive_index_at_589_nm": 1.52, "refractive_index_at_589_nm_by_polarisation": {"along a": 1.51, "along b": 1.52, "along c": 1.52}, "birefringence_at_long_wavelengths": 0.011, "birefringence_at_589_nm": 0.011, "abbe_number": 87, "onset_of_direct_absorption_at_1_per_μm_eV": 7.93, "onset_above_band_gap_eV": 0.95, "onset_of_direct_absorption_at_10_per_μm_eV": 9.19, "direct_absorption_at_589_nm_per_μm": 0, "efficiency_of_an_ideal_solar_cell_0.5_μm_thick_by_direct_absorption_percent": 0.0}, "ground_state": {"method": "r²SCAN", "program": "dft", "energy_above_hull_meV_per_atom": 9, "magnetic_order": "none"}, "notes_on_the_results": {"notes": ["Every transition is moved up by 1.20 eV, which makes the least direct gap 7.01 eV, as in HSE06. The band gap in HSE06 is 6.98 eV, and without phonons nothing is absorbed between the two.", "The transition across r²SCAN's least direct gap, at Γ, is forbidden or nearly so: its Kane energy 2|p|²/m is under 0.01 eV. The first transition at that point whose mean Kane energy is 1 eV or more lies 1.08 eV higher.", "Direct absorption that is under 1 per μm, but can still matter in a thick piece, begins at the least direct gap of 7.01 eV.", "Some polarisation reaches 1 per μm at 7.69 eV, and at 8.05 eV all of them do, a spread of 0.35 eV. By axis, it is first reached at 7.93 eV along a, 8.05 eV along b and 7.69 eV along c.", "Up to 14 eV, the mean ε₂, smoothed by 0.1 eV, has a peak of 2.5 at 11.9 eV.", "The remaining notes are on the crystal's structure and ground state.", "The crystal's relaxation moved far from the starting structure."]}, "run_times": {"this_property": ["HSE06 single point with band energies (72 atoms, 10 k-points, bands at 5 k-points): 51 s on 32 vCPUs (AMD EPYC).", "r²SCAN single point with independent-particle optics (72 atoms, 24 k-points, 12-point k-mesh for the optics, 370 bands, k·p interpolation between the k-points): 80 s on 16 vCPUs (AMD EPYC).", "r²SCAN single point with independent-particle optics (72 atoms, 24 k-points, 1 k-point for the optics, 126 empty bands): 52 s on 16 vCPUs (AMD EPYC).", "Together these used 62 vCPU-minutes."]}}